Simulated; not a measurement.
{"formula": "Cu5AuGa2", "space_group": "I4/mmm", "property": "Mössbauer parameters", "of": {"nucleus": "197Au"}, "method": {"name": "r²SCAN", "program": "dft", "known_error": "Those of linear gold(I) were 11 to 38% too small, and those of square-planar gold(III) up to 1.9 mm/s off, most of all where the measured one is near zero."}, "notes": ["Spin–orbit coupling is left out, which can move the gradients at and beside Au. In our tests it moved some heavy elements' by next to nothing, and Bi's in Bi₂Se₃ by over half."], "structure": {"cell": {"a": 5.363, "c": 7.268}, "sites": [["Cu", "2a", 0, 0, 0], ["Cu", "8f", 0.25, 0.25, 0.25], ["Au", "2b", 0, 0, 0.5], ["Ga", "4c", 0, 0.5, 0]], "relaxed_in": "r²SCAN", "starting_structure": "a calculated one from the Alexandria database"}, "values": {"sites": {"Au": {"isomer_shift_mm_per_s": null, "quadrupole_splitting_mm_per_s": -1.14, "Vzz_1e21_V_per_m2": -10.7, "asymmetry": 0, "Vzz_axis": "along c"}}}, "ground_state": {"method": "r²SCAN", "program": "dft", "energy_above_hull_meV_per_atom": 46, "magnetic_order": "none"}, "notes_on_the_results": {"notes": ["The parameters are for atoms at rest. Velocities are for the γ ray of 77.3 keV. The splitting has the sign of eQVzz, for the ground level's tabulated quadrupole moment Q of +547 mb (Stone, IAEA, INDC(NDS)-0833, 2021).", "At Au the isomer shift comes out as +2.41 mm/s.", "By Löwdin's projections in the DFT code, Au's d orbitals hold 9.63 electrons, and dxy + dx²−y² − (dxz + dyz)/2 − dz² is −0.05, with z along the axis of Vzz. These counts move charge from anions to cations, so they compare only between sites with like neighbours, and to about 0.03 electron. A positive imbalance makes Vzz more positive, but uneven p orbitals, which aren't counted, often outweigh it.", "The isomer shift is against a source in Pt, from the density at the nucleus by a straight line that is fitted to the measured shifts of 12 sites. It misses those by nearly a fifth of their range, so the shift isn't given as a value.", "The remaining notes are on the crystal's structure and ground state.", "The crystal's relaxation began in space group I4mm with 8 atoms in the primitive cell, and ended within 0.03 Å of the higher symmetry of space group I4/mmm."]}, "run_times": {"this_property": ["r²SCAN single point with electric field gradients (8 atoms, 16×16×16 k-mesh): 55 s on 4 vCPUs (Intel Xeon).", "r²SCAN single point with electric field gradients on a coarser k-mesh as a check (8 atoms, 12×12×12 k-mesh): 55 s on 4 vCPUs (Intel Xeon).", "r²SCAN single point (8 atoms, 10×10×10 k-mesh): 41 s on 4 vCPUs (AMD EPYC).", "Together these used 10 vCPU-minutes."]}}